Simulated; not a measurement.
{"formula": "Ge4Te3S", "space_group": "P2/c", "property": "Seebeck coefficient against doping and temperature", "of": {"carriers": "electrons"}, "method": {"name": "Boltzmann equation at a constant relaxation time, on HSE06's bands with spin–orbit coupling, as our own script fitted them to its levels and r²SCAN's", "program": "The DFT code and BoltzTraP2 26.3.1", "known_error": "In our tests on 16 doped crystals with gaps under 1 eV in r²SCAN, it missed 66 measured coefficients by 20 μV/K in the median, and nine in ten by under 70."}, "notes": ["BoltzTraP2 interpolated the bands from 785 k-points that symmetry leaves distinct, and misses further points near the edges by about 11 meV.", "Each mass is that of one parabolic band with as many electrons and the same conductivity or Seebeck coefficient. Those are of the electrons alone, and count the undoped crystal's own among them.", "The values without an axis are for grains of all orientations side by side. In so low a symmetry the axes are the conductivity's principal ones, which are found anew at each doping and temperature.", "While one sign of carrier conducts, the coefficient depends on how the relaxation time changes with energy, and not on its length. The second set of values has scattering in proportion to the density of states, which in doped crystals missed measurements by more, nearly always falling short, and sometimes had the wrong sign.", "Doping only moves the Fermi level in the static crystal's bands, which is crude at 10²¹ per cm³. Phonon drag and polarons are left out, and whether the crystal can be so doped or so heated isn't calculated."], "caution": "Some of these results are doubtful; see the notes after them.", "structure": {"cell": {"a": 7.114, "b": 8.612, "c": 7.163, "beta": 110.44}, "sites": [["Ge", "4g", 0.2469, 0.1478, 0.4915], ["Ge", "4g", 0.2774, 0.3375, 0.0244], ["Te", "2e", 0, 0.3674, 0.25], ["Te", "2e", 0, 0.8782, 0.25], ["Te", "2f", 0.5, 0.622, 0.25], ["S", "2f", 0.5, 0.1541, 0.25]], "relaxed_in": "r²SCAN+rVV10", "starting_structure": "a calculated one from the Alexandria database"}, "values": {"net_doping_per_cm3": [1e+18, 1e+19, 1e+20, 1e+21], "seebeck_coefficient_microvolt_per_K": {"300 K": [-502, -310, -143, -63], "600 K": [-617, -433, -247, -116], "900 K": [-43, -460, -319, -158]}, "seebeck_coefficient_with_scattering_by_density_of_states_microvolt_per_K": {"300 K": [-391, -207, -72, -8], "600 K": [-457, -324, -145, -31], "900 K": [269, -228, -208, -68]}, "seebeck_coefficient_by_axis_microvolt_per_K": {"best conducting": {"300 K": [-500, -307, -137, -55], "600 K": [-610, -420, -234, -104], "900 K": [-134, -461, -305, -146]}, "second": {"300 K": [-496, -304, -150, -71], "600 K": [-611, -444, -262, -124], "900 K": [133, -428, -332, -166]}, "third": {"300 K": [-546, -352, -187, -85], "600 K": [-682, -499, -310, -146], "900 K": [-53, -511, -370, -187]}}, "conductivity_over_relaxation_time_1e18_per_ohm_m_s": {"300 K": [0.14, 1.4, 12, 77], "600 K": [0.11, 1.0, 9.8, 72], "900 K": [0.35, 0.89, 8.0, 66]}, "conductivity_over_relaxation_time_by_axis_1e18_per_ohm_m_s": {"best conducting": {"300 K": [0.31, 3.1, 28, 140], "600 K": [0.23, 2.2, 21, 130], "900 K": [0.59, 1.7, 16, 120]}, "second": {"300 K": [0.078, 0.75, 6.3, 51], "600 K": [0.061, 0.6, 5.7, 47], "900 K": [0.31, 0.56, 4.9, 43]}, "third": {"300 K": [0.025, 0.26, 2.8, 37], "600 K": [0.031, 0.31, 3.2, 35], "900 K": [0.14, 0.35, 3.3, 34]}}, "undoped_seebeck_coefficient_microvolt_per_K": {"600 K": 155, "900 K": 120}, "undoped_seebeck_coefficient_with_scattering_by_density_of_states_microvolt_per_K": {"600 K": 485, "900 K": 314}, "undoped_seebeck_coefficient_by_axis_microvolt_per_K": {"best conducting": {"600 K": 29, "900 K": 41}, "second": {"600 K": 331, "900 K": 251}, "third": {"600 K": 214, "900 K": 122}}, "undoped_conductivity_over_relaxation_time_1e18_per_ohm_m_s": {"600 K": 0.019, "900 K": 0.36}, "undoped_conductivity_over_relaxation_time_by_axis_1e18_per_ohm_m_s": {"best conducting": {"600 K": 0.031, "900 K": 0.58}, "second": {"600 K": 0.02, "900 K": 0.35}, "third": {"600 K": 0.0061, "900 K": 0.14}}, "undoped_carriers_of_each_sign_per_cm3": {"600 K": 6.6e+16, "900 K": 1.6e+18}, "fermi_level_above_the_conduction_band_bottom_eV": {"300 K": [-0.07, -0.01, 0.07, 0.22], "600 K": [-0.23, -0.11, 0.02, 0.2], "900 K": [-0.36, -0.24, -0.06, 0.16]}, "conductivity_mass_in_electron_masses": {"300 K": [0.2, 0.21, 0.23, 0.37], "600 K": [0.27, 0.27, 0.29, 0.39], "900 K": [0.34, 0.34, 0.35, 0.43]}, "seebeck_mass_in_electron_masses": {"300 K": [1.1, 1.1, 1.2, 2.1], "600 K": [1.4, 1.4, 1.5, 2.1], "900 K": [1.8, 1.8, 1.8, 2.2]}, "highest_power_factor_over_relaxation_time_1e10_W_per_m_K2_s": {"300 K": 31, "600 K": 96, "900 K": 160}, "doping_at_that_power_factor_per_cm3": {"300 K": 1e+21, "600 K": 1e+21, "900 K": 1e+21}, "seebeck_coefficient_at_that_power_factor_microvolt_per_K": {"300 K": -63, "600 K": -116, "900 K": -158}, "with_a_coefficient_of_at_least_100_microvolt_per_K": {"highest_power_factor_over_relaxation_time_1e10_W_per_m_K2_s": {"300 K": 25}, "doping_at_that_power_factor_per_cm3": {"300 K": 1e+20}, "seebeck_coefficient_at_that_power_factor_microvolt_per_K": {"300 K": -127}}, "gap_of_these_bands_eV": 0.65}, "ground_state": {"method": "r²SCAN+rVV10", "program": "dft", "energy_above_hull_meV_per_atom": 79, "magnetic_order": "none"}, "notes_on_the_results": {"notes": ["The bands are r²SCAN's, corrected by a fit to HSE06's own levels at 48 k-points. Near the edges the fit misses a point that is left out of it by about 11 meV, on average.", "The bands have a gap of 0.65 eV, against a gap of 0.39 eV in r²SCAN with spin–orbit coupling. HSE06 was made self-consistent on a thin k-mesh, which can widen a narrow gap by about 0.05 eV.", "Within 0.3 eV of their bottom, the conduction bands have minima at Γ (one valley), at a point near k = (0.38, 0.04, −0.5) (2 valleys, 0.02 eV higher), at a point near k = (0.2, 0, −0.2) (2 valleys, 0.16 eV higher), at a point near k = (0.42, 0, −0.4) (2 valleys, 0.17 eV higher) and further off at other points. Here k is in the reciprocal axes of the conventional cell. Near the conduction band's bottom the fit misses one of HSE06's own levels by 30 meV, so a valley there may be only the fit's, and the electrons' masses and coefficients may be well off. Valleys with a barrier of under 15 meV between them count as one.", "The undoped crystal's own electrons and holes change the coefficient by 10 μV/K or more up to 10¹⁸ per cm³ at 600 K and up to 10¹⁹ at 900 K, and the second set's often at heavier doping and lower temperature too. Those values hang on the gap, and on giving electrons and holes the same relaxation time.", "The undoped values hang on the gap, and the coefficient above all on the assumption that electrons and holes have the same relaxation time. At 600 K they hold only for a perfect crystal, since a real one's defects can outnumber so few carriers. At 300 K the gap is too wide for the sums to give them.", "The highest power factor is sought among the dopings of 10¹⁷ to 10²¹ per cm³ that give the coefficient the carriers' own sign, and leave the Fermi level within 0.5 eV of the gap. At 300, 600 and 900 K it is still rising at one of those limits. At 300 K its coefficient is under 100 μV/K in size, so the carriers' own conduction of heat would leave a poor thermoelectric.", "The remaining notes are on the crystal's structure and ground state.", "In r²SCAN+rVV10, a gap as narrow as this crystal's is often half the real one, or less."]}, "run_times": {"this_property": ["r²SCAN single point (16 atoms, 24 k-points): 7 s on 4 vCPUs (AMD EPYC).", "r²SCAN single point (16 atoms, 120 k-points): 11 s on 16 vCPUs (AMD EPYC).", "r²SCAN single point with band energies, 5 runs (16 atoms, 60 k-points): from 12 s (bands at 30 k-points) to 26 s (bands at 120 k-points) on 16 vCPUs (AMD EPYC), summing to 95 s.", "r²SCAN+SOC single point with band energies, 17 runs (16 atoms, 48 k-points): from 15 s (bands at 6 k-points) to 98 s (bands at 65 k-points) on 16 vCPUs, summing to 16 min.", "Gaussian-process model of a hybrid's correction to the bands, 4 runs: 5 to 8 s each on 4 vCPUs, summing to 27 s.", "HSE06+SOC single point with band energies, 4 runs (16 atoms, 8 k-points, light settings): from 1.8 min to 2.4 min (both of those: bands at 9 k-points) on 32 vCPUs, summing to 8.6 min.", "BoltzTraP2, band interpolation and Boltzmann transport (16 atoms, 14 bands, 785 irreducible k-points): 25 s on 4 vCPUs (AMD EPYC).", "BoltzTraP2, band interpolation and search for valleys (16 atoms, 14 bands, 785 irreducible k-points): 21 s on 4 vCPUs (AMD EPYC).", "Together these used 9.4 vCPU-hours."]}}